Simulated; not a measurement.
{"formula": "RhSn2", "space_group": "I4/mcm", "property": "orbital make-up of the electronic states", "method": {"name": "r²SCAN, with Löwdin's projections of the states", "program": "our DFT code", "known_error": "In our tests on 61 crystals, our DFT code and VASP agreed within 0.05 eV on a centre and 1 point on a share nine times in ten, but another choice of orbitals often changes a share by 10 to 60% of itself, and typically moves a centre by 0.1 eV, or by 0.3 for an early metal's d and 0.7 for a metal's p."}, "notes": ["Our DFT code projects the states on free atoms' orbitals, made orthogonal by Löwdin's method, and our own script averages over energy, so counts and shares are approximate.", "A shell's centre is the mean energy of the middle 80% of its filled states, over all its element's atoms, and its marks are the means around their 10% and 90% points. Its count includes its share of the bonds, so a formally empty shell has one too.", "Energies are from the Fermi level, and states are counted down to −12 eV, or −17 for Sn 5s and Sn 5p. A shell may have gaps between its marks, so its centre is a mean and needn't be a level. Weight in a distant band can pull a mark far out, and the centre too.", "Densities of states are of both spins, and are converged to about 5%, except beside narrow peaks and in dips. Those at the Fermi level are averaged over about 0.1 eV, so beside a steep edge they take in its tail.", "The rest of the states lies in shells that aren't named, such as most elements' outer s, or in no orbital, as between the atoms. Most metals' empty p shells aren't projected on, so their neighbours' counts and shares take in part of that weight.", "These states are calculated without spin–orbit coupling, which would split Sn 5p.", "The remaining notes are on the crystal's structure and ground state.", "A real form can lie above another if it is made at high pressure or temperature. DFT can also misrank two forms, as r²SCAN puts rutile above anatase, and hcp Co above bcc."], "values": {"filled_shells": {"Rh 4d": {"electrons_per_atom": 8.5, "centre_eV": -2.8, "lower_mark_eV": -5.0, "upper_mark_eV": -1.2}, "Sn 5s": {"electrons_per_atom": 1.4, "centre_eV": -7.44, "lower_mark_eV": -10.5, "upper_mark_eV": -2.5}, "Sn 5p": {"electrons_per_atom": 2.4, "centre_eV": -3.84, "lower_mark_eV": -8.7, "upper_mark_eV": -0.9}}, "states_at_the_fermi_level_per_eV_per_atom": 0.39, "mean_states_per_eV_per_atom_in_ranges_from_the_fermi_level": {"−1.5 to 0 eV": 0.57, "−0.3 to 0 eV": 0.39, "0 to 0.3 eV": 0.36, "0 to 1.5 eV": 0.37}, "shares_at_the_fermi_level_percent": {"Rh 4d": 43, "Sn 5p": 41, "Sn 5s": 11, "the rest": 5}, "states_at_the_fermi_level_per_eV_per_atom_of_its_element": {"Rh 4d": 0.5, "Sn 5s": 0.065, "Sn 5p": 0.24}}, "structure": {"cell": {"a": 6.428, "c": 5.722}, "sites": [["Rh", "4a", 0, 0, 0.25], ["Sn", "8h", 0.1625, 0.6625, 0]], "relaxed_in": "r²SCAN", "starting_structure": "a measured one from the Crystallography Open Database"}, "ground_state": {"method": "r²SCAN", "program": "our DFT code", "energy_above_hull_meV_per_atom": 51, "magnetic_order": "none"}, "notes_on_the_results": {"notes": ["Within 1.5 eV of the Fermi level the density of states, per eV and atom and averaged over about 0.1 eV, is highest (1.21) at the lower end of that range. Within 1.5 eV of the Fermi level it is lowest (0.31) at +0.45 eV.", "The remaining notes are on the crystal's structure and ground state.", "The crystal lies 51 meV per atom above another structure of this formula, one built by analogy with a form of IrSn₂, in space group Fm-3m."]}, "run_times": {"this_property": ["Our DFT code, r²SCAN single point with density of states (6 atoms, 8×8×8 k-mesh, 15×15×15 k-mesh for the density of states): 28 s on 4 vCPUs (AMD EPYC)."]}}